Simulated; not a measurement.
{"formula": "Ni21Sb2P6", "space_group": "Fm-3m", "property": "Bader charges", "method": {"name": "r²SCAN, with Bader's analysis of the density", "program": "our DFT code", "known_error": "In our tests on over 100 crystals, our DFT code's and VASP's mean charges of an element differed by 0.01 e in the median, and by about 0.3 e at most, in perchlorates, where our DFT code's match a calculation with all the electrons."}, "notes": ["Sites are numbered by element in the order of the structure's list, and are given only where an element's atoms differ by 0.05 e or more.", "A Bader charge is not an oxidation state: in a salt it's usually smaller, and in an alloy it also counts how the atoms share the space.", "Our own script averages the atoms' charges, and gives any maximum of the density on a bond between two like atoms of a non-metal or metalloid to those atoms.", "Electrons between the atoms, as in an electride, count as an atom's unless the density has a maximum there.", "The values leave out spin–orbit coupling."], "values": {"mean_charges_e": {"Ni": 0.08, "Sb": 0.36, "P": -0.41}, "charges_of_unlike_sites_e": {"Ni1": 0.29, "Ni2": 0.11, "Ni3": 0.05}, "mean_basin_volumes_Å3": {"Ni": 10.7, "Sb": 18.4, "P": 12.0}}, "structure": {"cell": {"a": 11.018}, "sites": [["Ni", "4a", 0, 0, 0], ["Ni", "32f", 0.3825, 0.3825, 0.3825], ["Ni", "48h", 0, 0.1739, 0.1739], ["Sb", "8c", 0.25, 0.25, 0.25], ["P", "24e", 0.2623, 0, 0]], "relaxed_in": "r²SCAN", "starting_structure": "a calculated one from the Alexandria database"}, "ground_state": {"method": "r²SCAN", "program": "our DFT code", "energy_above_hull_meV_per_atom": 20, "magnetic_order": "none"}, "run_times": {"this_property": ["Our DFT code, r²SCAN single point with Bader charges (29 atoms, 7×7×7 k-mesh): 42 s on 16 vCPUs (Intel Xeon)."]}}